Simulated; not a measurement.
{"formula": "Ac2GeMoO8", "space_group": "I-4", "property": "refractive index and optical absorption", "method": {"name": "r²SCAN by independent particles, moved to HSE06's gap, without excitons, local fields, phonons or spin–orbit coupling", "program": "dft", "known_error": "In our tests on 54 crystals with direct gaps over 1.2 eV, it missed the refractive index measured below the gap by 3% on average, while Abbe numbers were about a quarter too high, and absorption near the edge was often only half the measured."}, "notes": ["The onsets share the error of HSE06's gap. In our tests on 25 oxides of early transition metals to which it gave 2 to 4 eV, HSE06 missed the measured gap, mostly an edge of absorption, by 0.4 eV on average, and was usually too wide.", "The remaining notes are on the crystal's structure and ground state.", "The gap in r²SCAN is typically 20 to 30% too narrow, by our tests."], "caution": "Some of these results are doubtful; see the notes after them.", "values": {"refractive_index_at_long_wavelengths": 2.0, "electronic_permittivity": 4.01, "refractive_index_at_589_nm": 2.05, "refractive_index_at_589_nm_by_polarisation": {"across c": 2.07, "along c": 2.01}, "birefringence_at_long_wavelengths": 0.05, "birefringence_at_589_nm": 0.058, "abbe_number": 31, "onset_of_direct_absorption_at_1_per_μm_eV": 3.97, "onset_above_band_gap_eV": 0.06, "onset_of_direct_absorption_at_10_per_μm_eV": 4.73, "direct_absorption_at_589_nm_per_μm": 0, "efficiency_of_an_ideal_solar_cell_0.5_μm_thick_by_direct_absorption_percent": 0.0}, "structure": {"cell": {"a": 5.393, "c": 12.134}, "sites": [["Ac", "2a", 0, 0, 0], ["Ac", "2c", 0, 0.5, 0.25], ["Ge", "2b", 0, 0, 0.5], ["Mo", "2d", 0, 0.5, 0.75], ["O", "8g", 0.1289, 0.2527, 0.8269], ["O", "8g", 0.1409, 0.7646, 0.4181]], "relaxed_in": "r²SCAN", "starting_structure": "a guess, made by putting other elements into another crystal's structure, and relaxing or resizing it with learned potentials"}, "ground_state": {"method": "r²SCAN", "program": "dft", "energy_above_hull_meV_per_atom": 0, "magnetic_order": "none"}, "notes_on_the_results": {"notes": ["Every transition is moved up by 1.09 eV, which makes the least direct gap 3.97 eV, as in HSE06. The band gap in HSE06 is 3.91 eV, and without phonons nothing is absorbed between the two.", "The transition across r²SCAN's least direct gap, at Γ, is weak: its Kane energy 2|p|²/m is 0.11 eV, as a mean over polarisations (0.16 across c and 0.00 along c). That is summed over the 2 transitions within about 0.03 eV of the lowest. The first transition at that point whose mean Kane energy is 1 eV or more lies 1.90 eV higher.", "The polarisations' onsets lie close together: their spread, from where one reaches 1 per μm to where all do, is 0.05 eV.", "Up to 11 eV, the mean ε₂, smoothed by 0.1 eV, has peaks of 1.1 at 4.9 eV, 4.7 at 6.3 eV and 6.5 at 9.6 eV.", "Spin–orbit coupling, which is left out, narrows the least direct gap by 0.07 eV, and may move the onsets by as much."]}, "run_times": {"this_property": ["HSE06 single point with band energies (12 atoms, 75 k-points, bands at 5 k-points): 23 s on 16 vCPUs (AMD EPYC).", "r²SCAN single point with independent-particle optics, 2 runs (12 atoms, 128 k-points): 62 s (1 k-point for the optics, 49 empty bands) and 8.9 min (67 empty bands, k·p interpolation between the k-points) on 4 vCPUs (Intel Xeon).", "Together these used 46 vCPU-minutes."]}}